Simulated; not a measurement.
{"formula": "Y2C3", "space_group": "I-43d", "property": "surface energy and work function", "of": {"face": "(1 0 0)", "terminations": ["4 C, with Y2C at 0.40 Å beneath it as cut", "Y2C, with Y2C at 1.27 Å beneath it as cut"]}, "method": {"name": "r²SCAN on a slab", "program": "dft", "known_error": "In our r²SCAN tests, work functions were 0.2 eV too low on average and up to 0.7 (37 faces of 16 crystals), and five elements' mean surface energies within 21% of measurement; compounds' are untested."}, "notes": ["The surface stress is rough: in our test on one face of a metal, it went from 0.8 to 1.9 N/m with the mesh and the thickness.", "The cut breaks 35.3 Y–C (2.51 to 2.82 Å) and 11.8 Y–Y (3.40 to 3.57 Å) bonds per nm², for the two new faces together.", "The slab's two sides differ, so its energy and stress are their means, and any pair of numbers is in the order of the terminations.", "The slab is bare and stoichiometric. A learned potential (PET-OMat) chose its cut and starting positions, from which r²SCAN relaxed it, with its middle held. A reconstruction may have been missed, and no other thickness was tried."], "structure": {"cell": {"a": 8.243}, "sites": [["Y", "16c", 0.0501, 0.0501, 0.0501], ["C", "24d", 0.2944, 0, 0.25]], "relaxed_in": "r²SCAN", "starting_structure": "a calculated one from the Materials Project", "slab": {"atoms": 60, "thickness_A": 12.4, "surface_cell": {"a": 8.24, "b": 8.24, "gamma": 90.0}}}, "values": {"mean_surface_energy_J_per_m2": 1.34, "work_function_eV": [3.66, 3.14], "mean_tensile_surface_stress_averaged_over_directions_N_per_m": 0.7, "outer_atoms_move_out_from_slab_middle_A": [{"C": {"least": -0.27, "greatest": 0.07}}, {"Y": -0.16, "C": 0.01}]}, "ground_state": {"method": "r²SCAN", "program": "dft", "energy_above_hull_meV_per_atom": 70, "magnetic_order": "none"}, "notes_on_the_results": {"notes": ["Another cut of this face gives 1.31 J/m²."]}, "run_times": {"this_property": ["The learned potential PET-OMat, screening and relaxations of candidate slabs, 4 runs: from 1.9 min (at most 112 atoms, 1 face) to 8.1 min (at most 112 atoms, 6 faces) on 16 vCPUs, summing to 19 min.", "r²SCAN relaxation in a fixed cell, 6 runs (cell with vacuum): from 10 min (40 atoms, 36 k-points, 8 steps) to 65 min (80 atoms, 24 k-points, 15 steps) on 16 vCPUs, summing to 2.6 h.", "r²SCAN single point, 10 runs: from 38 s (20 atoms, 768 k-points) to 12 min (80 atoms, 32 k-points, cell with vacuum) on 16 vCPUs, summing to 39 min.", "Together these used 57 vCPU-hours.", "These runs were for 6 cuts of its faces together."]}}